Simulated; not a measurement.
{"formula": "Sc5Se7", "space_group": "C2/m", "property": "surface energy and work function", "of": {"face": "(0 0 1)", "terminations": ["Se, with Sc at 0.34 Å beneath it as cut", "Se, with Sc at 0.78 Å beneath it as cut"]}, "method": {"name": "r²SCAN on a slab", "program": "dft", "known_error": "In our r²SCAN tests, work functions were 0.2 eV too low on average and up to 0.7 (37 faces of 16 crystals), and five elements' mean surface energies within 21% of measurement; compounds' are untested."}, "notes": ["The surface stress is rough: in our test on one face of a metal, it went from 0.8 to 1.9 N/m with the mesh and the thickness.", "The cut breaks 12.7 Sc–Se (2.70 to 2.95 Å) bonds per nm², for the two new faces together.", "The slab's two sides differ, so its energy and stress are their means, and any pair of numbers is in the order of the terminations.", "The slab is bare and stoichiometric. A learned potential (PET-OMat) chose its cut and starting positions, from which r²SCAN relaxed it, with its middle held. A reconstruction may have been missed, and no other thickness was tried."], "caution": "Some of these results are doubtful; see the notes after them.", "structure": {"cell": {"a": 12.623, "b": 3.744, "c": 11.638, "beta": 104.1}, "sites": [["Sc", "2a", 0, 0, 0], ["Sc", "4i", 0.1131, 0, 0.4231], ["Sc", "4i", 0.3001, 0, 0.1843], ["Se", "2d", 0, 0.5, 0.5], ["Se", "4i", 0.0391, 0, 0.7853], ["Se", "4i", 0.2586, 0, 0.6456], ["Se", "4i", 0.3417, 0, 0.9498]], "relaxed_in": "r²SCAN", "starting_structure": "a calculated one from the Alexandria database", "slab": {"atoms": 12, "thickness_A": 11.3, "surface_cell": {"a": 3.74, "b": 6.58, "gamma": 106.5}}}, "values": {"mean_surface_energy_J_per_m2": 0.4, "work_function_eV": [3.87, 4.17], "mean_tensile_surface_stress_averaged_over_directions_N_per_m": -0.6, "outer_atoms_move_out_from_slab_middle_A": [{"Se": 0.07}, {"Se": -0.03}]}, "ground_state": {"method": "r²SCAN", "program": "dft", "energy_above_hull_meV_per_atom": 67, "magnetic_order": "none"}, "notes_on_the_results": {"notes": ["The atoms of so soft a crystal can stay where the learned potential left them, with forces under the limit, so the outer atoms' moves are unsure.", "Another cut of this face gives 0.41 J/m², as the mean of its two sides."]}, "run_times": {"this_property": ["The learned potential PET-OMat, first guess at the structure, which DFT may not use (12 atoms): 12 s on 4 vCPUs (AMD EPYC).", "The learned potential PET-OMat, screening and relaxations of candidate slabs, 3 runs (at most 112 atoms): from 70 s (1 face) to 7.2 min (15 faces) on 16 vCPUs (AMD EPYC), summing to 10 min.", "r²SCAN relaxation in a fixed cell, 4 runs (cell with vacuum): from 43 s (12 atoms, 60 k-points, 5 steps) to 2.5 min (72 atoms, 12 k-points, 5 steps) on 16 vCPUs (Intel Xeon), summing to 5.3 min.", "r²SCAN single point, 5 runs: from 55 s (12 atoms, 135 k-points, cell with vacuum) to 2.8 min (72 atoms, 25 k-points, cell with vacuum) on 16 vCPUs (Intel Xeon), summing to 7.8 min.", "r²SCAN single point (12 atoms, 810 k-points): 32 s on 16 vCPUs (AMD EPYC).", "r²SCAN single point (12 atoms, 810 k-points): 2.3 min on 4 vCPUs (Intel Xeon 6975P-C).", "Together these used 6.6 vCPU-hours.", "These runs were for 4 cuts of its faces together."]}}